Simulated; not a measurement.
{"formula": "Cu2ZnSiS4", "space_group": "Pc", "property": "Raman spectrum", "method": {"name": "harmonic modes at Γ, from force constants, Born charges and Raman tensors by perturbation theory in r²SCAN, with Placzek's formula for a powder's areas at 532 nm and 300 K, off resonance", "program": "The DFT code, with our own scripts for the modes, their symmetries and their areas", "known_error": "In our tests on 40 insulators, half of 110 measured Raman lines were met within 1.4%, and nine in ten within 7%; the line of largest area was the one that is measured strongest in 8 of 10 crystals (whose spectra we took from memory), and no efficiency was set against a measured one."}, "notes": ["Strongest means of largest area. Widths aren't calculated, and a narrow line may stand taller.", "Stability away from Γ wasn't calculated.", "The remaining notes are on the crystal's structure and ground state.", "r²SCAN puts Cu's and Ag's filled d levels too high, so such a compound's gap is typically 0.6 to 1.1 eV too narrow, and can close."], "caution": "Some of these results are doubtful; see the notes after them.", "values": {"lines_allowed_by_symmetry": 45, "strongest_line_cm-1": 385, "strongest_line_percent_of_area": 26, "strongest_line_efficiency_1e-9_per_cm_per_sr": 1000, "total_efficiency_1e-9_per_cm_per_sr": 3900, "lines": [{"frequency_cm-1": 70, "symmetry": "A″", "area_percent_of_strongest": "<1", "kinetic_energy_and_motion": "Cu 53%, Zn 25%, S 21%"}, {"frequency_cm-1": 251, "symmetry": "A′", "area_percent_of_strongest": 29, "kinetic_energy_and_motion": "S 83%; stretches Cu–S"}, {"frequency_cm-1": 269, "symmetry": "A′", "area_percent_of_strongest": 22, "kinetic_energy_and_motion": "S 84%; stretches Cu–S"}, {"frequency_cm-1": 285, "symmetry": "A′", "area_percent_of_strongest": 17, "kinetic_energy_and_motion": "S 96%; stretches Cu–S"}, {"frequency_cm-1": 290, "symmetry": "A″", "area_percent_of_strongest": 13, "kinetic_energy_and_motion": "S 86%; stretches Cu–S"}, {"frequency_cm-1": 291, "symmetry": "A′", "area_percent_of_strongest": 22, "kinetic_energy_and_motion": "S 89%; stretches Cu–S"}, {"frequency_cm-1": 295, "symmetry": "A′", "area_percent_of_strongest": 37, "kinetic_energy_and_motion": "S 91%; stretches Cu–S"}, {"frequency_cm-1": 318, "symmetry": "A′", "area_percent_of_strongest": 19, "kinetic_energy_and_motion": "S 80%"}, {"frequency_cm-1": 385, "symmetry": "A′", "area_percent_of_strongest": 100, "kinetic_energy_and_motion": "S 100%"}, {"frequency_cm-1": 511, "symmetry": "A″", "area_percent_of_strongest": "<1", "kinetic_energy_and_motion": "Si 63%, S 37%; stretches Si–S"}], "other_lines_cm-1": [73, 74, 80, 89, 91, 94, 99, 109, 114, 116, 119, 127, 128, 143, 176, 176, 196, 201, 212, 222, 256, 261, 283, 288], "optical_modes_by_where_symmetry_allows_them": {"Raman and infrared": "22A′ + 23A″"}, "mean_electronic_permittivity": 6.74}, "structure": {"cell": {"a": 6.111, "b": 6.368, "c": 9.575, "beta": 129.64}, "sites": [["Cu", "2a", 0, 0.154, 0], ["Cu", "2a", 0.2452, 0.3287, 0.7503], ["Zn", "2a", 0.7465, 0.3254, 0.2463], ["Si", "2a", 0.5031, 0.1733, 0.4987], ["S", "2a", 0.1562, 0.1751, 0.503], ["S", "2a", 0.376, 0.3298, 0.2584], ["S", "2a", 0.6206, 0.1424, 0.9944], ["S", "2a", 0.8623, 0.3262, 0.7395]], "relaxed_in": "r²SCAN", "starting_structure": "a calculated one from the Materials Project"}, "ground_state": {"method": "r²SCAN", "program": "dft", "energy_above_hull_meV_per_atom": 0, "magnetic_order": "none"}, "notes_on_the_results": {"notes": ["Of the 45 lines, 10 are described in full, and 11 of the highest aren't listed at all. What is described has about 68% of the area, and takes in the 8 strongest.", "With a least direct gap of only 2.13 eV in r²SCAN, the Raman strengths are rough, and in our test a gap of 1.2 eV gave ZnO the wrong strongest line. They grow fast as a gap narrows, so any error in the gap shows in them, and a laser of 2.33 eV that is near the real gap, or above it, gives other strengths, by resonance.", "Polar modes are given at their transverse frequencies, with only the Raman area that is scattered near those. Their longitudinal and oblique waves scatter at other frequencies, up to 530 cm⁻¹, and are left out of the lines, the total and the shares."]}, "run_times": {"this_property": ["r²SCAN DFPT Γ-point phonons, permittivity and Born charges with their ground state (16 atoms, 54 k-points, 360-point k-mesh for the field's response in a reduced basis): 14 min on 16 vCPUs (AMD EPYC).", "r²SCAN DFPT Raman tensors and χ⁽²⁾ with their ground state (16 atoms, 48 k-points, 640-point k-mesh for the field's response in a reduced basis): 2.0 h on 16 vCPUs (AMD EPYC).", "Together these used 36 vCPU-hours."]}}